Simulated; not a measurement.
{"film": "amorphous AlN", "guest": "Zn", "charge": "0", "method": "Plane-wave PAW DFT in our DFT code, at Γ, in fixed periodic cells with one added atom of the guest. Many starts were proposed by a learned potential, and r²SCAN found every structure here, with a cutoff of 330 eV, coarse grids and a held total spin. Energies are single points at those structures, with a free spin and the program's search for lower electronic states, in r²SCAN, r²SCAN+rVV10 and PBEsol at 570 eV, and in HSE06 and DD-PBE0 at 510 eV. (The cutoffs are smooth, and the program's warnings quote their upper ends, 10% higher.) Another method may prefer another site, spin or path than r²SCAN's. DD-PBE0 is PBE0 with 1/ε∞ of exact exchange, here 0.23. A full shell with a wide gap was tested for a magnetic state only in r²SCAN. There is no spin–orbit coupling, and no thermal or zero-point term. A cell's highest filled and lowest empty Kohn–Sham levels are given where they lie at the guest, shifted for its images, which can put them outside the gap.", "cells": "The film is modelled by 6 periodic cells, with no surface, which were chosen from 12 for a low energy and a wide gap. First the learned potential PET-MAD-S 1.6 quenched them from the melt at a median rate of about 100 K/ps, with springs to keep hot anions from pairing. r²SCAN, in an earlier build of our DFT code, then aged each by keeping whichever of over 100 local disturbances lowered it, and r²SCAN+rVV10 relaxed it to zero stress. This record uses 3 of them.", "check_against_measurements": "This film and charge haven't been checked. In the method's main check, which it missed, singly charged ions' barriers in SiO₂ and As₂Se₃ were about a quarter too low. Six looser comparisons were from 56% too low to 31% too high, and four disputed or doubtful measurements were missed by factors of 2 to 9.", "known_errors": "Cells' barriers scatter by a median 21% of their mean. A missed chain leaves a barrier too high, and a missed site too low. Searched twice as hard from another seed, 11 barriers under 2.8 eV moved by a mean of 7% (37% at worst). Higher ones are usually too high: 11 moved by a mean of 12% (39% at worst), mostly downwards. The RPA, at r²SCAN's structures, differed from 113 full shells' barriers by a mean of 4%, and VASP's r²SCAN from 14 barriers by 1%. In cells four times as large, 9 barriers at charge +1 moved by a mean of 1.4%, and 3 other saddles weren't found again. Real films have rarer and deeper traps, and other defects, than a few small cells do.", "film_alone": {"atoms_in_a_cell": {"Al": 54, "N": 54}, "density_g_per_cm3": 3.11, "r²SCAN_permittivity_at_Γ_as_a_median_of_three_cells": {"static": 9.71, "optical": 4.26}, "gap_at_Γ_eV": {"r²SCAN": 2.81, "r²SCAN+rVV10": 2.77, "PBEsol": 2.27, "HSE06": 3.54, "DD-PBE0": 4.12}}, "definitions": "A cell's barrier is the highest top on the lowest chain of hops found that takes the guest from its lowest site to a site at least 10 Å away, and counts from the lowest site. The search, in r²SCAN, pulled the guest from the low sites in many directions, ran elastic bands between some of them, converged the saddles that mattered, and relaxed to both sides of each. The other methods were run only at the first site and r²SCAN's one or two highest tops, so they can miss their own highest. It's that atom's own barrier, with no field and no other defect. The charge is the whole cell's, and the barrier has no correction for its images. The film's strain energy is that of its atoms as they stand, with the guest taken away, over the untouched film. Its lasting change compares the last site with the first, each emptied and relaxed. Two of the film's atoms count as bonded up to 0.33 Å over their covalent radii's sum, unless both are Si, Ge, B or P and they share two or more N, O or C neighbours. A bond is listed as broken or made only if their distance also changes by over 0.5 Å, and a metal's contacts with metals, Si or Ge aren't listed.", "this_charge's_mean_energy_over_the_stablest_at_mid-gap_eV": {"r²SCAN": 0.0, "HSE06": 0.33}, "mean_barrier_eV": {"r²SCAN": 3.05, "r²SCAN+rVV10": 3.05, "PBEsol": 2.88, "HSE06": 2.94, "DD-PBE0": 2.94}, "methods_spread_percent_of_r²SCAN's": 6, "methods_agree_on_the_cells'_order": true, "rates": {"about": "log₁₀ of the rate a second of such a move, from each method's mean barrier, with an assumed prefactor of 10¹³ a second, no field, and the film and the charge unchanged. An error of 0.2 eV is 1.5 powers of ten at 400 °C.", "100 °C": {"r²SCAN": -28.2, "r²SCAN+rVV10": -28.2, "PBEsol": -25.9, "HSE06": -26.7, "DD-PBE0": -26.7, "r²SCAN's_slowest_and_fastest_cells": [-32.8, -24.8]}, "400 °C": {"r²SCAN": -9.8, "r²SCAN+rVV10": -9.8, "PBEsol": -8.6, "HSE06": -9.0, "DD-PBE0": -9.0, "r²SCAN's_slowest_and_fastest_cells": [-12.4, -7.9]}}, "by_cell": {"cell 1": {"search": "19 paths that a learned potential proposed, 287 pulls and 29 bands met 87 sites and 56 converged saddles, in 9,497 force calls, of which the last 3,703 gained little or nothing.", "barrier_eV": {"r²SCAN": 2.8, "r²SCAN+rVV10": 2.78, "PBEsol": 2.7, "HSE06": 2.74, "DD-PBE0": 2.73}, "r²SCAN": {"lowest_site": {"film's_bonds_changed": {"broken": {"Al–N": 4}, "made": {"Al–N": 4}}, "neighbours_Å": "N 1.99, N 2.06, Al 2.50, Al 2.73", "guest's_Bader_charge_e": -0.06, "cell's_moment_μB": 0, "highest_filled_level": {"over_the_film's_valence_edge_eV": 0.57, "share_on_the_guest": 0.24}, "lowest_empty_level": {"over_the_film's_valence_edge_eV": 3.07, "share_on_the_guest": 0.26}, "film's_strain_energy_eV": 3.9, "atoms_within_3.6_Å_of_the_guest_xyz": "N 1.75 -0.83 0.47; N -1.59 -0.18 1.29; Al 0.00 2.31 -0.97; Al 0.57 -0.64 -2.59; Al 1.60 -0.45 2.22; Al -2.48 -1.30 0.10; N -1.38 -2.83 0.00; N 0.33 -1.79 2.64; Al 2.14 -2.35 -0.53; N -2.84 -0.51 -1.58; N 1.05 -2.41 -2.09; N -1.77 2.50 -1.37; Al 0.04 -3.11 1.32; Al -2.18 1.01 -2.38; Al -1.27 -0.95 2.99; Al 3.40 -0.12 0.10; N 0.61 3.35 0.43; N 2.22 1.35 2.35; Al -2.41 1.17 2.26; Al 2.32 2.56 0.83"}, "highest_top": {"distance_from_the_lowest_site_Å": 4.8, "film's_bonds_changed_since_then": {"broken": {"Al–N": 3}, "made": {"Al–N": 3}}, "neighbours_Å": "N 1.88, N 1.98, N 2.01, N 2.43, Al 2.57", "guest's_Bader_charge_e": 1.03, "cell's_moment_μB": 0, "film's_strain_energy_eV": 6.99, "atoms_within_3.6_Å_of_the_guest_xyz": "N 0.17 -1.85 -0.29; N -1.32 0.70 1.29; N 0.65 1.80 -0.61; N 1.84 0.37 1.55; Al -0.40 2.33 0.94; Al 2.41 0.84 -0.31; Al 0.22 -0.11 2.73; Al 0.98 -1.75 -1.92; Al -1.55 -2.39 -0.16; N -2.15 1.07 -1.69; N 2.37 -0.44 -1.69; Al -2.91 0.63 -0.01; Al -1.12 2.52 -1.38; Al 1.26 -2.68 0.96; Al -1.81 -0.54 -2.64; N 0.46 -2.02 2.62; N -0.18 -1.19 -3.21"}, "hops": [{"top_eV": 2.12, "neighbours_at_the_top_Å": "N 2.01, Al 2.32, N 2.34, Al 2.36, Al 2.48, Al 2.54", "next_site_eV": 1.66, "neighbours_there_Å": "N 1.90, N 2.03, N 2.22, Al 2.24, Al 2.63", "guest_moves_Å": 2.6, "film's_largest_move_Å": 1.2}, {"top_eV": 2.8, "neighbours_at_the_top_Å": "N 1.88, N 1.98, N 2.01, N 2.43, Al 2.57", "next_site_eV": 2.04, "neighbours_there_Å": "N 1.96, N 2.08, N 2.24, N 2.30, N 2.39, Al 2.48, Al 2.60, Al 2.65", "guest_moves_Å": 4.9, "film's_largest_move_Å": 1.6, "lesser_sites_passed": 4}, {"top_eV": 2.79, "neighbours_at_the_top_Å": "N 2.02, N 2.03, N 2.19, N 2.43, Al 2.71, Al 2.92", "next_site_eV": 0.96, "neighbours_there_Å": "N 1.97, N 1.99, N 2.00, N 2.31", "guest_moves_Å": 1.7, "film's_largest_move_Å": 1.5}, {"top_eV": 2.56, "neighbours_at_the_top_Å": "N 1.96, N 2.21, N 2.34, Al 2.36, N 2.36", "next_site_eV": 1.19, "neighbours_there_Å": "N 2.04, N 2.19, N 2.20, Al 2.34, Al 2.41, Al 2.44", "guest_moves_Å": 0.5, "film's_largest_move_Å": 2.1, "lesser_sites_passed": 4}, {"top_eV": 1.76, "neighbours_at_the_top_Å": "N 2.03, Al 2.34, Al 2.40, Al 2.50, N 2.51, N 2.51, Al 2.75", "next_site_eV": 0.98, "neighbours_there_Å": "N 2.00, N 2.14, Al 2.43, Al 2.50, Al 2.57", "guest_moves_Å": 1.7, "film's_largest_move_Å": 1.2}, {"top_eV": 1.38, "neighbours_at_the_top_Å": "N 1.99, N 2.13, Al 2.44, Al 2.47, Al 2.59", "next_site_eV": 1.36, "neighbours_there_Å": "N 2.15, N 2.27, N 2.30, Al 2.48, Al 2.49, Al 2.51, Al 2.60, Al 2.98", "guest_moves_Å": 1.2, "film's_largest_move_Å": 1.2, "lesser_sites_passed": 1}], "film's_bonds_changed_at_the_end": {"broken": {"Al–N": 5}, "made": {"Al–N": 5}}, "lasting_change_in_the_film_eV": -0.03}}, "cell 2": {"search": "14 paths that a learned potential proposed, 315 pulls and 12 bands met 146 sites and 63 converged saddles, in 12,879 force calls, of which the last 4,882 gained little or nothing.", "barrier_eV": {"r²SCAN": 2.97, "r²SCAN+rVV10": 2.98, "PBEsol": 2.85, "HSE06": 2.75, "DD-PBE0": 2.77}, "r²SCAN": {"lowest_site": {"film's_bonds_changed": {"broken": {"Al–N": 1}}, "neighbours_Å": "N 1.96, N 2.16, Al 2.43, Al 2.49, Al 2.57", "guest's_Bader_charge_e": -0.18, "cell's_moment_μB": 0, "highest_filled_level": {"over_the_film's_valence_edge_eV": 0.37, "share_on_the_guest": 0.28}, "film's_strain_energy_eV": 1.89, "atoms_within_3.6_Å_of_the_guest_xyz": "N 0.91 -0.42 1.69; N -2.05 0.24 0.64; Al -0.18 -1.59 -1.83; Al -0.54 0.96 -2.24; Al 1.42 1.46 1.56; Al -1.49 2.04 0.45; N 0.14 -2.56 -0.22; Al -0.04 -2.19 1.61; N -1.72 -0.62 -2.32; N -0.05 2.59 1.43; N -1.34 2.35 -1.40; Al -3.00 -0.11 -0.95; N 1.35 -1.18 -2.77; Al -2.34 -0.43 2.36; Al 2.55 -1.41 1.75; Al 0.44 0.00 3.43; Al 2.95 -0.83 -1.72; N 3.09 -1.74 -0.02"}, "highest_top": {"distance_from_the_lowest_site_Å": 7.4, "film's_bonds_changed_since_then": {"broken": {"Al–N": 6}, "made": {"Al–N": 5}}, "neighbours_Å": "N 1.88, N 2.09, N 2.20, Al 2.49, Al 2.62", "guest's_Bader_charge_e": 1.03, "cell's_moment_μB": 0, "film's_strain_energy_eV": 7.26, "atoms_within_3.6_Å_of_the_guest_xyz": "N -0.47 -1.61 -0.84; N 0.53 1.85 -0.81; N 0.16 0.85 2.02; Al -0.01 2.30 0.94; Al 2.13 0.61 -1.41; N 2.60 0.17 0.44; Al -1.25 -2.49 0.54; N -2.20 0.87 -1.57; Al -1.94 -0.83 -1.98; Al 0.20 -0.78 2.80; Al -0.97 2.13 -1.93; Al 2.10 1.13 1.90; N -0.75 -2.26 2.29; Al 0.01 -2.46 -2.40; N -2.95 -1.71 0.77"}, "hops": [{"top_eV": 0.77, "neighbours_at_the_top_Å": "Al 2.50, Al 2.55, Al 2.72, Al 2.79, Al 2.91, Al 2.98", "next_site_eV": 0.24, "neighbours_there_Å": "N 2.16, N 2.19, Al 2.52, Al 2.60, Al 2.62, Al 2.68", "guest_moves_Å": 2.0, "film's_largest_move_Å": 0.9}, {"top_eV": 2.78, "neighbours_at_the_top_Å": "N 2.09, N 2.23, Al 2.37, Al 2.41, Al 2.63", "next_site_eV": 1.47, "neighbours_there_Å": "N 2.03, N 2.16, Al 2.30, N 2.34, Al 2.46, Al 2.53, Al 2.82", "guest_moves_Å": 4.1, "film's_largest_move_Å": 0.7}, {"top_eV": 2.19, "neighbours_at_the_top_Å": "Al 2.28, N 2.31, Al 2.39, N 2.42, N 2.43, Al 2.56, Al 2.59", "next_site_eV": 1.63, "neighbours_there_Å": "N 2.01, N 2.31, Al 2.37, Al 2.40, Al 2.92", "guest_moves_Å": 2.5, "film's_largest_move_Å": 0.6}, {"top_eV": 2.66, "neighbours_at_the_top_Å": "N 1.93, N 2.09, Al 2.52, Al 2.62, Al 2.97", "next_site_eV": 0.49, "neighbours_there_Å": "N 1.90, N 1.98, N 2.16, N 2.49, Al 2.54", "guest_moves_Å": 2.9, "film's_largest_move_Å": 1.6, "lesser_sites_passed": 4}, {"top_eV": 2.97, "neighbours_at_the_top_Å": "N 1.88, N 2.09, N 2.20, Al 2.49, Al 2.62", "next_site_eV": 0.73, "neighbours_there_Å": "N 1.90, N 1.96, N 2.14, Al 2.84", "guest_moves_Å": 2.7, "film's_largest_move_Å": 1.6}, {"top_eV": 2.84, "neighbours_at_the_top_Å": "N 1.88, N 2.02, Al 2.36", "next_site_eV": 1.14, "neighbours_there_Å": "N 2.15, Al 2.43, Al 2.58, Al 2.63, Al 2.68, Al 2.89", "guest_moves_Å": 5.7, "film's_largest_move_Å": 1.4, "lesser_sites_passed": 6}], "film's_bonds_changed_at_the_end": {"broken": {"Al–N": 2}, "made": {"Al–N": 2}}, "lasting_change_in_the_film_eV": 0.0}}, "cell 3": {"search": "8 paths that a learned potential proposed, 388 pulls and 28 bands met 153 sites and 49 converged saddles, in 15,541 force calls, of which the last 4,881 gained little or nothing.", "barrier_eV": {"r²SCAN": 3.39, "r²SCAN+rVV10": 3.38, "PBEsol": 3.11, "HSE06": 3.32, "DD-PBE0": 3.32}, "r²SCAN": {"lowest_site": {"film's_bonds_changed": {"broken": {"Al–N": 3}, "made": {"Al–N": 2}}, "neighbours_Å": "N 1.93, N 2.09, Al 2.38, N 2.43, Al 2.88", "guest's_Bader_charge_e": -0.08, "cell's_moment_μB": 0, "highest_filled_level": {"over_the_film's_valence_edge_eV": 0.73, "share_on_the_guest": 0.19}, "film's_strain_energy_eV": 3.16, "atoms_within_3.6_Å_of_the_guest_xyz": "N -0.51 1.80 0.49; N 1.63 -1.23 -0.45; Al -1.42 -1.54 -1.13; N 0.35 1.20 -2.08; Al 1.46 -0.28 -2.11; Al 0.57 -2.65 0.10; Al 0.44 2.64 -0.95; Al -1.85 -1.50 1.62; Al -2.28 1.56 1.14; Al 0.39 2.49 1.88; N -0.25 -2.61 1.76; Al -1.34 1.08 -2.68; N -2.22 -0.50 -2.37; N -2.27 0.15 2.48; N -2.90 -1.73 0.08; Al 3.14 -1.17 0.63"}, "highest_top": {"distance_from_the_lowest_site_Å": 6.8, "film's_bonds_changed_since_then": {"broken": {"Al–N": 6}, "made": {"Al–N": 7}}, "neighbours_Å": "N 1.84, N 1.87, N 2.37, Al 2.38, N 2.52", "guest's_Bader_charge_e": 1.01, "cell's_moment_μB": 0, "film's_strain_energy_eV": 7.59, "atoms_within_3.6_Å_of_the_guest_xyz": "N -1.84 -0.05 0.02; N 1.17 1.41 0.39; N 0.63 -2.21 0.57; Al 2.01 -1.25 -0.24; N 1.42 -0.76 -1.94; Al -2.18 1.77 0.26; Al 0.71 2.76 -0.76; Al -0.98 -2.77 -0.38; Al -2.41 -1.03 1.45; N -1.12 -0.85 2.82; Al 3.03 1.14 0.45; Al -3.03 -0.11 -1.31; Al 0.09 -2.24 2.43; N 0.33 2.14 -2.50; N 3.09 -0.56 1.21; Al 0.98 0.52 -3.20; Al 1.43 2.34 2.02; N -1.19 3.27 -0.51"}, "hops": [{"top_eV": 2.53, "neighbours_at_the_top_Å": "N 2.10, N 2.12, Al 2.30, N 2.50, Al 2.61, Al 2.79, Al 2.80", "next_site_eV": 1.91, "neighbours_there_Å": "N 2.02, N 2.16, Al 2.33, Al 2.40, N 2.45", "guest_moves_Å": 1.8, "film's_largest_move_Å": 1.9, "lesser_sites_passed": 1}, {"top_eV": 3.13, "neighbours_at_the_top_Å": "N 2.04, N 2.19, N 2.20, N 2.30, Al 2.34, N 2.37, Al 2.49, Al 2.59", "next_site_eV": 2.97, "neighbours_there_Å": "N 2.04, N 2.06, N 2.14, N 2.31, Al 2.46, Al 2.48", "guest_moves_Å": 3.5, "film's_largest_move_Å": 1.0, "lesser_sites_passed": 2}, {"top_eV": 3.38, "neighbours_at_the_top_Å": "N 1.93, N 1.94, N 2.13, Al 2.46, Al 2.62", "next_site_eV": 3.12, "neighbours_there_Å": "N 1.90, N 1.93, N 2.05, Al 2.48, Al 2.51, Al 2.56", "guest_moves_Å": 0.6, "film's_largest_move_Å": 1.1}, {"top_eV": 3.32, "neighbours_at_the_top_Å": "N 1.89, N 1.92, Al 2.45, Al 2.53, Al 2.60, Al 2.95", "next_site_eV": 3.16, "neighbours_there_Å": "N 1.92, N 2.03, N 2.04, N 2.41, Al 2.42, Al 2.43", "guest_moves_Å": 1.4, "film's_largest_move_Å": 0.3}, {"top_eV": 3.39, "neighbours_at_the_top_Å": "N 1.84, N 1.87, N 2.37, Al 2.38, N 2.52", "next_site_eV": 0.1, "neighbours_there_Å": "N 1.92, N 2.00, N 2.16, Al 2.32, Al 2.44", "guest_moves_Å": 4.7, "film's_largest_move_Å": 0.9, "lesser_sites_passed": 2}, {"top_eV": 2.98, "neighbours_at_the_top_Å": "N 1.96, N 1.98, Al 2.19, Al 2.24, Al 2.40, Al 2.70", "next_site_eV": 2.61, "neighbours_there_Å": "N 1.98, N 2.00, N 2.12, Al 2.27, Al 2.33, Al 2.42, Al 2.51", "guest_moves_Å": 1.9, "film's_largest_move_Å": 1.3}], "film's_bonds_changed_at_the_end": {"broken": {"Al–N": 4}, "made": {"Al–N": 4}}, "lasting_change_in_the_film_eV": -0.69}}}, "doubts": ["Some of these results are doubtful; see the notes after them."], "notes_on_the_results": {"doubts": ["In cell 2 the guest leaves the film damaged, so a lower way probably exists, which may be a collective one.", "At the highest top in cell 3, in r²SCAN, r²SCAN+rVV10, PBEsol and HSE06, an electron lies in the film, away from the guest."]}, "run_times": ["further relaxations at one charge, in r²SCAN at the searches' cutoff, in our DFT code, 3 runs (109 atoms): 642 to 1,037 s each on 8 vCPUs (AMD EPYC, Intel Xeon).", "a stretch of the search for hops, in r²SCAN at the searches' cutoff, in our DFT code, 10 runs (109 atoms): 838 to 7,662 s each on 16 vCPUs (AMD EPYC, Intel Xeon).", "searches for saddles and their ends with a learned potential, and not DFT, 6 runs (109 atoms): 451 to 706 s each on one shared H100.", "saddles from proposed paths, in r²SCAN at the searches' cutoff, in our DFT code, 3 runs (109 atoms): 2,000 to 16,219 s each on 8 vCPUs (AMD EPYC, Intel Xeon).", "single points in r²SCAN, with the search for lower states, in our DFT code, 12 runs (108 to 109 atoms): 41 to 760 s each on 8 vCPUs (AMD EPYC, Intel Xeon).", "single points in r²SCAN, then r²SCAN+rVV10, then PBEsol, with the search for lower states, in our DFT code, 9 runs (109 atoms): 78 to 182 s each on 8 vCPUs (AMD EPYC, Intel Xeon).", "single points in HSE06, then DD-PBE0, with the search for lower states, in our DFT code, 4 runs (109 atoms): 100 to 156 s each on 16 vCPUs (AMD EPYC, Intel Xeon).", "relaxations of the film with the guest taken out, in r²SCAN at the searches' cutoff, in our DFT code, 3 runs (108 atoms): 404 to 536 s each on 4 vCPUs (Intel Xeon).", "bands that could complete a lower chain, in r²SCAN at the searches' cutoff, in our DFT code, 2 runs (109 atoms): 32 to 37 s each on one H100.", "single points in HSE06, then DD-PBE0, with the search for lower states, in our DFT code, 5 runs (109 atoms): 13 to 29 s each on one H100."]}